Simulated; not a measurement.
{"material": "amorphous SiO₂/largely crystalline HfO₂ with an oxide layer of 50% Ba and 50% Dy", "family": "dipole layers between amorphous silica and largely crystalline hafnia", "design": {"dopant": "Dy", "codopant": "Ba", "share": 50}, "added_cations_1e14_per_cm2": {"Ba": 3.63, "Dy": 3.63}, "method": "Learned potentials made this structure. NEP89 quenched the two films, and PET-MAD relaxed them, and then, with every mass set to 25 u, melted the middle of the stack at 5000 K, held it at 3200 K for 4.5 ps, cooled it to 1400 K in 9 ps and then to 100 K, and relaxed it. r²SCAN in our DFT code at 500 eV (PAW, Γ point, dipole correction) then relaxed it for up to 12 steps, towards 0.12 eV/Å. Atoms tagged 0 stayed where the potentials put them, and those tagged 2 moved as one body. The undoped stacks' and crystalline oxides' values were calculated beforehand in our DFT code, with the same PAW files. A threshold shift is the vacuum step of a blank, which is the same stack with a layer of HfO₂, less this stack's. The learned potential is poor for open 4f shells, so it melted Y in place of Dy, and only the DFT relaxation tells the two apart. There Dy is trivalent, with its 4f electrons held in the core, so their levels are left out of the gap.", "check_against_measurements": "This method missed its check: for six elements, differences between mean shifts were 0.32 V off, where 0.25 was allowed and predicting no change gives 0.44. That supports a large change's direction, and not its size. The other quantities are unchecked. No measured shift was compared for Ba. Measured with Dy alone, in other stacks: about −0.25 V from a 1 nm cap, of which an unknown share reached the interface (Van Elshocht et al., Journal of Vacuum Science and Technology B 27, 209, 2009).", "limits": "There is no silicon channel, gate metal or fixed charge, and the layer was put at the interface by hand. The potentials have no explicit long-range electrostatics. PET-MAD's energies favour large dipoles more than r²SCAN's do, so it probably exaggerates differences between layers. The slab's free faces can set its gap. The melt's height is fixed by an assumed volume for each oxide, which the added thickness mostly repeats.", "note": "This is one small glass. Its step scatters from glass to glass by 0.6 to 1.2 V, depending on the layer, so only the mean of many is a prediction. A state's shares are as our DFT code divides it among the atoms, and another division would give other shares.", "caution": "Some of these results are doubtful; see the notes after them.", "zero_of_the_shifts": "The blank only adds HfO₂ to HfO₂, which should shift nothing, yet its vacuum step lies 0.26 ± 0.05 V from that of the stack with no layer, for an unknown cause. So the zero of these shifts is unsure by about that much, and those from the blank were mostly more negative than the measured ones.", "threshold_shift_of_all_cells_V": {"mean": -0.98, "standard_error": 0.08, "cells": 128, "mean_from_the_stack_with_no_layer": -0.715}, "r2SCAN": {"vacuum_step_hafnia_less_silica_eV": 0.365, "slab_gap_eV": 3.918, "highest_filled_state_shares": {"Si": 0.0, "O": 0.95, "Hf": 0.05, "Dy": 0.0, "Ba": 0.0}, "lowest_empty_state_shares": {"Si": 0.27, "O": 0.7, "Hf": 0.0, "Dy": 0.01, "Ba": 0.02}, "threshold_shift_V": -2.231, "largest_force_left_eV_per_angstrom": 0.111, "dopants": {"Ba": {"effective_coordination_number": 5.57, "oxygen_bond_angstrom": 2.711, "share_of_its_oxygens_on_Si": 0.67, "share_of_its_oxygens_on_Hf": 0.38}, "Dy": {"effective_coordination_number": 4.92, "oxygen_bond_angstrom": 2.24, "share_of_its_oxygens_on_Si": 0.47, "share_of_its_oxygens_on_Hf": 0.53}}, "Si_O_Si_bridges": 42, "oxygens_on_one_Si": 12, "O_O_bonds": 0}, "structure_from_the_learned_potentials": {"cell_angstrom": [10.5, 10.5, 29.0], "elements": "Si O O O O Si O Si O O O O O O O O Si O O O O Si Si O Si Si Si Si O O O O O O O O O Si O O O Si Si O O O Si O Si Si Si Si O O Si O O O O O O O Si Si O O Si Si O Si O O O O O O O Hf O O O O O O Hf Hf Hf Hf Hf Hf Hf O O Hf Hf Hf Hf Hf Hf Hf Hf Hf Hf O O O O O Hf O O O Hf O O Hf O O O O O O O O O O O O O Hf O O Hf O O O O O Hf O O O O O O Dy Dy Ba Dy Dy O O O O Ba Ba Ba O O O O O", "tags": "000001100110010111111111100010001000000110111110011101001001010011111110221112121112121112222121111112212212211121221112221222122211222211122112111111111111111111", "positions_angstrom": [[9.438, 1.567, 7.142], [3.667, 6.087, 7.302], [10.252, 8.343, 5.522], [7.912, 2.169, 7.295], [0.241, 3.894, 8.423], [1.057, 9.173, 10.773], [6.224, 3.373, 10.637], [0.986, 3.529, 7.05], [6.335, 0.138, 7.057], [6.81, 5.678, 11.577], [3.925, 9.868, 12.522], [3.45, 8.221, 8.825], [4.907, 9.695, 5.165], [0.296, 2.467, 10.91], [9.073, 8.654, 8.021], [9.129, 2.59, 16.419], [0.246, 6.529, 16.58], [6.318, 1.076, 11.735], [0.266, 5.131, 10.788], [2.699, 4.868, 14.415], [2.192, 8.196, 11.435], [6.218, 6.914, 10.643], [7.249, 1.446, 13.096], [10.45, 4.055, 13.166], [9.917, 4.858, 9.426], [6.342, 1.71, 7.412], [2.511, 9.424, 8.235], [1.383, 8.343, 5.725], [0.526, 10.352, 11.735], [2.467, 2.821, 7.172], [5.47, 8.047, 7.105], [5.261, 2.635, 6.596], [7.058, 3.188, 13.081], [9.355, 0.16, 6.362], [1.267, 4.969, 6.376], [10.402, 2.577, 6.286], [9.43, 6.233, 8.762], [3.481, 10.419, 5.577], [10.253, 1.352, 8.536], [1.796, 10.037, 9.548], [5.458, 6.496, 9.24], [2.72, 5.62, 6.055], [3.337, 4.032, 13.194], [8.832, 3.698, 9.765], [5.888, 1.594, 8.992], [5.07, 7.719, 11.461], [0.644, 3.837, 11.773], [7.583, 8.795, 5.776], [6.082, 9.27, 6.241], [6.724, 1.854, 10.358], [3.733, 8.331, 12.281], [9.051, 7.732, 9.344], [2.229, 6.995, 5.291], [0.582, 1.217, 14.053], [9.071, 9.065, 6.432], [2.196, 9.582, 5.006], [10.161, 9.263, 13.94], [1.453, 8.596, 7.331], [3.56, 4.339, 5.389], [7.623, 7.69, 10.152], [3.37, 10.364, 7.217], [10.287, 8.248, 10.301], [4.518, 7.212, 8.114], [3.714, 2.834, 6.075], [8.26, 1.361, 10.158], [4.728, 4.569, 12.511], [10.201, 0.177, 13.18], [6.23, 4.202, 12.03], [2.281, 3.9, 11.906], [9.597, 2.206, 9.828], [3.651, 2.55, 13.73], [3.457, 1.497, 5.146], [0.283, 9.906, 21.967], [3.787, 2.132, 22.175], [0.349, 6.207, 18.197], [1.999, 2.359, 16.5], [0.303, 0.991, 18.205], [7.286, 0.66, 23.556], [5.512, 3.539, 20.311], [7.282, 9.906, 21.969], [0.024, 5.3, 15.603], [2.07, 3.522, 20.29], [0.288, 3.541, 18.404], [5.534, 7.067, 23.987], [7.264, 4.944, 19.842], [3.785, 0.659, 23.554], [9.066, 2.292, 18.42], [7.324, 10.198, 19.858], [2.089, 7.549, 18.698], [2.034, 8.498, 22.452], [9.035, 3.251, 22.471], [9.033, 4.625, 23.941], [2.035, 1.81, 23.991], [8.94, 7.58, 18.575], [5.534, 8.497, 22.451], [0.256, 10.197, 19.865], [2.002, 2.251, 18.595], [5.545, 2.214, 18.63], [5.516, 7.606, 18.462], [3.819, 4.918, 19.793], [3.748, 10.206, 19.887], [7.284, 5.917, 23.566], [3.784, 5.917, 23.565], [5.552, 8.761, 20.213], [9.034, 7.066, 23.987], [5.533, 9.871, 23.918], [3.736, 1.105, 18.429], [2.032, 4.625, 23.94], [5.535, 3.249, 22.472], [7.255, 6.363, 18.209], [7.258, 3.581, 18.344], [3.635, 8.881, 18.374], [0.284, 5.916, 23.564], [3.842, 3.601, 18.244], [3.782, 4.657, 21.986], [0.285, 0.66, 23.555], [9.035, 0.822, 20.014], [5.41, 8.234, 16.46], [9.048, 6.067, 19.978], [0.283, 4.658, 21.985], [5.534, 4.625, 23.94], [7.285, 4.659, 21.985], [2.037, 8.753, 20.359], [0.284, 2.135, 22.176], [9.037, 9.87, 23.92], [2.033, 7.066, 23.985], [5.454, 1.79, 16.605], [3.784, 7.38, 22.17], [0.283, 7.38, 22.168], [9.034, 8.496, 22.452], [5.503, 6.057, 19.968], [9.03, 3.542, 20.287], [2.036, 3.249, 22.471], [9.035, 1.809, 23.993], [7.284, 7.38, 22.169], [7.286, 2.135, 22.177], [7.298, 0.985, 18.178], [5.582, 0.788, 20.095], [0.267, 4.858, 19.887], [5.537, 1.809, 23.994], [2.035, 9.872, 23.92], [2.062, 6.039, 20.045], [8.988, 8.779, 20.294], [3.78, 9.905, 21.967], [9.403, 7.442, 16.541], [3.978, 3.154, 15.883], [0.365, 3.113, 15.226], [3.331, 1.309, 11.43], [3.937, 6.697, 15.61], [6.442, 10.368, 16.33], [3.414, 7.457, 13.593], [7.341, 8.926, 18.235], [1.964, 0.788, 20.125], [0.335, 8.773, 18.411], [7.614, 4.781, 15.962], [1.094, 10.091, 16.057], [0.733, 6.781, 13.371], [8.795, 0.988, 12.812], [1.679, 7.326, 16.342], [5.158, 4.985, 15.721], [6.754, 0.697, 14.394], [3.777, 6.381, 18.093]]}, "structure_after_r2SCAN": {"cell_angstrom": [10.5, 10.5, 29.0], "elements": "Si O O O O Si O Si O O O O O O O O Si O O O O Si Si O Si Si Si Si O O O O O O O O O Si O O O Si Si O O O Si O Si Si Si Si O O Si O O O O O O O Si Si O O Si Si O Si O O O O O O O Hf O O O O O O Hf Hf Hf Hf Hf Hf Hf O O Hf Hf Hf Hf Hf Hf Hf Hf Hf Hf O O O O O Hf O O O Hf O O Hf O O O O O O O O O O O O O Hf O O Hf O O O O O Hf O O O O O O Dy Dy Ba Dy Dy O O O O Ba Ba Ba O O O O O", "tags": "000001100110010111111111100010001000000110111110011101001001010011111110221112121112121112222121111112212212211121221112221222122211222211122112111111111111111111", "positions_angstrom": [[9.438, 1.567, 7.142], [3.667, 6.087, 7.302], [10.252, 8.343, 5.522], [7.912, 2.169, 7.295], [0.241, 3.894, 8.423], [1.035, 9.206, 10.75], [6.211, 3.4, 10.595], [0.986, 3.529, 7.05], [6.335, 0.138, 7.057], [6.8, 5.702, 11.554], [3.906, 9.88, 12.505], [3.45, 8.221, 8.825], [4.907, 9.695, 5.165], [0.259, 2.485, 10.909], [9.073, 8.654, 8.021], [9.033, 2.696, 16.334], [0.147, 6.643, 16.495], [6.292, 1.108, 11.722], [0.254, 5.144, 10.764], [2.632, 4.909, 14.348], [2.181, 8.238, 11.39], [6.211, 6.935, 10.627], [7.236, 1.497, 13.065], [10.38, 4.114, 13.132], [9.906, 4.857, 9.417], [6.342, 1.71, 7.412], [2.511, 9.424, 8.235], [1.383, 8.343, 5.725], [0.507, 10.406, 11.679], [2.467, 2.821, 7.172], [5.47, 8.047, 7.105], [5.261, 2.635, 6.596], [7.025, 3.23, 13.037], [9.355, 0.16, 6.362], [1.267, 4.969, 6.376], [10.402, 2.577, 6.286], [9.43, 6.233, 8.762], [3.481, 10.419, 5.577], [10.253, 1.352, 8.536], [1.776, 10.059, 9.516], [5.458, 6.495, 9.227], [2.72, 5.62, 6.055], [3.311, 4.085, 13.148], [8.815, 3.699, 9.735], [5.865, 1.602, 8.973], [5.065, 7.759, 11.422], [0.606, 3.861, 11.767], [7.583, 8.795, 5.776], [6.082, 9.27, 6.241], [6.69, 1.871, 10.343], [3.716, 8.347, 12.245], [9.049, 7.73, 9.342], [2.229, 6.995, 5.291], [0.586, 1.328, 13.953], [9.071, 9.065, 6.432], [2.196, 9.582, 5.006], [10.168, 9.357, 13.901], [1.453, 8.596, 7.331], [3.56, 4.339, 5.389], [7.617, 7.703, 10.133], [3.37, 10.364, 7.217], [10.272, 8.264, 10.296], [4.518, 7.212, 8.114], [3.714, 2.834, 6.075], [8.222, 1.367, 10.113], [4.687, 4.624, 12.428], [10.194, 0.261, 13.132], [6.194, 4.231, 11.987], [2.24, 3.913, 11.88], [9.57, 2.205, 9.827], [3.671, 2.613, 13.682], [3.457, 1.497, 5.146], [0.184, 10.043, 21.872], [3.688, 2.269, 22.08], [0.266, 6.325, 18.105], [1.923, 2.441, 16.424], [0.205, 1.105, 18.116], [7.187, 0.797, 23.461], [5.416, 3.669, 20.212], [7.183, 10.043, 21.874], [-0.055, 5.399, 15.53], [1.976, 3.656, 20.191], [0.195, 3.668, 18.299], [5.435, 7.204, 23.892], [7.167, 5.064, 19.754], [3.686, 0.796, 23.46], [8.97, 2.408, 18.351], [7.23, 10.32, 19.775], [1.991, 7.669, 18.62], [1.935, 8.634, 22.357], [8.936, 3.388, 22.376], [8.934, 4.762, 23.846], [1.936, 1.947, 23.896], [8.835, 7.697, 18.488], [5.436, 8.634, 22.356], [0.156, 10.314, 19.77], [1.905, 2.367, 18.525], [5.461, 2.328, 18.556], [5.423, 7.717, 18.393], [3.718, 5.039, 19.704], [3.649, 10.325, 19.797], [7.184, 6.054, 23.471], [3.685, 6.054, 23.47], [5.452, 8.89, 20.115], [8.934, 7.203, 23.892], [5.434, 10.008, 23.824], [3.642, 1.227, 18.355], [1.933, 4.762, 23.845], [5.436, 3.386, 22.377], [7.155, 6.478, 18.132], [7.166, 3.7, 18.254], [3.53, 9.004, 18.273], [0.185, 6.053, 23.47], [3.751, 3.719, 18.152], [3.683, 4.794, 21.891], [0.186, 0.797, 23.46], [8.939, 0.952, 19.93], [5.309, 8.318, 16.378], [8.96, 6.192, 19.88], [0.184, 4.795, 21.89], [5.435, 4.762, 23.845], [7.186, 4.796, 21.89], [1.937, 8.886, 20.259], [0.186, 2.272, 22.081], [8.938, 10.006, 23.825], [1.934, 7.203, 23.89], [5.345, 1.857, 16.53], [3.685, 7.517, 22.075], [0.184, 7.517, 22.073], [8.936, 8.633, 22.357], [5.398, 6.184, 19.879], [8.934, 3.671, 20.182], [1.937, 3.386, 22.376], [8.936, 1.946, 23.898], [7.185, 7.517, 22.074], [7.187, 2.272, 22.082], [7.206, 1.103, 18.098], [5.492, 0.913, 20.012], [0.175, 4.98, 19.793], [5.438, 1.946, 23.899], [1.936, 10.009, 23.825], [1.964, 6.171, 19.962], [8.891, 8.907, 20.19], [3.68, 10.042, 21.872], [9.284, 7.521, 16.453], [3.903, 3.253, 15.845], [0.283, 3.208, 15.199], [3.239, 1.342, 11.483], [3.867, 6.784, 15.59], [6.342, 10.447, 16.287], [3.377, 7.451, 13.526], [7.234, 9.043, 18.139], [1.859, 0.916, 20.036], [0.24, 8.887, 18.309], [7.534, 4.913, 15.896], [1.125, 10.207, 16.008], [0.712, 6.834, 13.351], [8.78, 1.048, 12.749], [1.574, 7.435, 16.223], [5.088, 5.078, 15.627], [6.771, 0.758, 14.37], [3.672, 6.493, 18.001]]}, "notes_on_the_results": {"known_limit": "Where our DFT code holds a lanthanide's 4f shell in the core, it uses pslibrary's PAW files with an added f projector. That projector was set by agreement with VASP, so a repeat in VASP isn't wholly independent. "}, "run_times": ["melt and quench of 2 cells with the learned potential PET-MAD, 64 runs (162 atoms): 2,044 to 5,319 s each on 4 vCPUs (AMD EPYC, Intel Xeon).", "r²SCAN relaxation in our DFT code, 128 runs (162 atoms): 120 to 1,355 s each on 16 vCPUs (AMD EPYC, Intel Xeon).", "HSE06 single point in our DFT code, 4 runs (162 atoms): 487 to 841 s each on 16 vCPUs (AMD EPYC)."]}